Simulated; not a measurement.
{"formula": "MnNpI6", "space_group": "P-31m", "property": "effective masses", "method": {"name": "r²SCAN+U+rVV10 without spin–orbit coupling or phonons, as the bare bands' conductivity masses, averaged over each edge's carriers at 300 K", "program": "The DFT code and BoltzTraP2 26.3.1"}, "notes": ["A carrier's mass is the harmonic mean over directions.", "The distance to the next band is the least at one k-point, among the states within 0.1 eV of the edge.", "The masses are averaged over magnetic domains.", "The moments are held in their order, which a real crystal may have lost at 300 K. Another order, even of nearly the same energy, can halve or double a heavy mass.", "These masses can depend strongly on the U, and with the same U two codes differed by a quarter in one of our tests. Real carriers in such a crystal may hop as small polarons, which are left out.", "In reality an actinide's 5f bands are much changed by spin–orbit coupling and by correlation, which are left out, so the figures for any edge that is made of them are only a rough guide.", "The remaining notes are on the crystal's structure and ground state.", "A partly filled 5f shell has several states in r²SCAN, and a calculation can end in one that is up to 0.1 eV per atom above the lowest, with another gap and another ranking of the magnetic orders.", "The ground state's moments on neptunium are the spins alone, without the orbital moments that spin–orbit coupling brings. The real moments on neptunium, and their order, may be quite different, or they may vanish.", "r²SCAN puts the filled 5f levels of neptunium too high and the empty ones too low, so the real gap may be much wider than r²SCAN's, as it was by 1.5 to 2 eV in our tests of three dioxides.", "r²SCAN+U+rVV10 can choose the wrong magnetic order, or give one to a crystal that really has none."], "caution": "Some of these results are doubtful; see the notes after them.", "values": {"electron_mass_mₑ": 8.8, "electron_masses_by_direction_mₑ": {"in the ab plane": 24, "along c": 3.9}, "electron_density_of_states_mass_mₑ": 7.1, "effective_density_of_conduction_states_at_300_K_per_cm3": 4.8e+20, "distance_to_the_next_conduction_band_of_its_spin_eV": 0.02, "hole_mass_mₑ": 5.8, "hole_masses_by_direction_mₑ": {"in the ab plane": 12, "along c": 2.8}, "hole_density_of_states_mass_mₑ": 8.9, "effective_density_of_valence_states_at_300_K_per_cm3": 6.6e+20, "distance_to_the_next_valence_band_of_its_spin_eV": 0.0}, "structure": {"cell": {"a": 7.258, "c": 7.128}, "sites": [["Mn", "1a", 0, 0, 0], ["Np", "1b", 0, 0, 0.5], ["I", "6k", 0.3252, 0, 0.2418]], "relaxed_in": "r²SCAN+U+rVV10 (U = 1.7 eV on Mn)", "starting_structure": "a calculated one from the Alexandria database"}, "ground_state": {"method": "r²SCAN+U+rVV10", "program": "dft", "energy_above_hull_meV_per_atom": 15, "magnetic_order": "antiferromagnetic"}, "notes_on_the_results": {"notes": ["The gap of these bands, 1.07 eV, is well under HSE06's, 1.95, so their edges may be other states than the real ones, or have other shapes.", "The magnetic cell is twice as large as the crystal's primitive cell. That folds the bands, so the next band can be the same one, brought from another wavevector.", "The remaining notes are on the crystal's structure and ground state.", "The crystal's relaxation began in space group C2/m with 8 atoms in the primitive cell, and ended within 0.03 Å of the higher symmetry of space group P-31m."], "on_the_method": {"known_error": "We have no test on magnets or on bands as narrow as its electrons' and holes', whose masses depend strongly on the functional and the U, and whose real carriers often hop as small polarons."}}, "run_times": {"this_property": ["r²SCAN+U+rVV10 single point with band energies, 3 runs (16 atoms, 60 k-points, spin-polarised): from 7.7 min (bands at 46 k-points) to 16 min (bands at 320 k-points) on 16 vCPUs (Intel Xeon), summing to 35 min.", "r²SCAN+U+rVV10 single point with band energies, 2 runs (16 atoms, 60 k-points, spin-polarised): 7.9 min (bands at 270 k-points) and 13 min (bands at 285 k-points) on 32 vCPUs (Intel Xeon).", "BoltzTraP2, band interpolation and Boltzmann transport (16 atoms, 20 bands, 577 irreducible k-points): 7 s on 4 vCPUs (AMD EPYC).", "Together these used 20 vCPU-hours."]}}